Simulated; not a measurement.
{"formula": "Ca3InAs2N", "space_group": "Immm", "property": "optical response and colour of a metal", "method": {"name": "r²SCAN", "program": "dft", "known_error": "In our tests on 21 metals, its reflectance near 633 nm missed the measured one by 4 percentage points in the median, but by 19 to 28 in copper, TiN and AuAl₂, and in an earlier test by 38 in VN."}, "notes": ["The spectrum is that of independent particles, without local fields or spin–orbit coupling. The free electrons' damping isn't calculated, but taken as 0.1 eV. The transitions between bands are smeared by 0.1 eV, and their lifetimes, which would smooth peaks and dips, are left out.", "A reflectance is a flat surface's at normal incidence, and the colour is that of its mirror reflection in daylight. They and ε are means over polarisations. The film is free-standing and has that mean ε, and the sunlight is AM1.5G. The sphere is far smaller than the wavelength, and a value for a range is a mean over photon energy."], "caution": "Some of these results are doubtful; see the notes after them.", "structure": {"cell": {"a": 4.421, "b": 4.594, "c": 15.184}, "sites": [["Ca", "2a", 0, 0, 0], ["Ca", "4j", 0.5, 0, 0.335], ["In", "2c", 0.5, 0.5, 0], ["As", "4j", 0.5, 0, 0.1374], ["N", "2d", 0.5, 0, 0.5]], "relaxed_in": "r²SCAN", "starting_structure": "a calculated one from the Alexandria database"}, "values": {"unscreened_plasma_energy_of_free_electrons_eV": null, "polarisation_of_plasmon_and_onset": "none, as they are those of the mean ε", "lowest_plasmon_eV": null, "interband_onset_eV": null, "reflectance_percent": {"450 nm": 41, "550 nm": 32, "633 nm": 30, "650 nm": 30}, "permittivity_at_633_nm": {"ε1": 11, "ε2": 3.6}, "interband_ε2": {"0.5 eV": 4.0, "0.75 eV": 3.6, "1 eV": 3.2, "1.25 eV": 3.4, "1.5 eV": 4.0, "2 eV": 3.5, "3 eV": 15, "5 eV": 7.4}, "colour_CIELAB": {"L*": 64, "a*": 1, "b*": -10, "C*": 10}, "sunlight_absorbed_by_an_opaque_piece_percent": 67, "daylight_through_a_10_nm_film_percent": 54, "width_of_hyperbolic_range_eV": 0.0, "absorption_of_a_small_sphere_in_water_um2_per_um3": {"400 to 700 nm": 4.7, "700 to 1350 nm": 2.3}, "mean_interband_ε2_from_800_to_2500_nm": 3.6}, "ground_state": {"method": "r²SCAN", "program": "dft", "energy_above_hull_meV_per_atom": 43, "magnetic_order": "none"}, "notes_on_the_results": {"notes": ["In this method it is a semimetal, whose few free carriers depend on how the Fermi level is smeared. Their plasma energy comes out about 0.2 eV (0.1 along a, 0.2 along b and 0.2 along c), which is too rough to count as a value, and the plasmon gets none either.", "Up to 8 eV, the mean ε₂ of the transitions between bands has local peaks of 4.9 at 1.7 eV and 18 at 3.2 eV. It is already over 1 at 0.3 eV, the lowest energy that is looked at, so no onset is given.", "At 633 nm, depending on the polarisation, it reflects 30% along a, 32% along b and 27% along c, a contrast of 5 points.", "Between 0.5 and 5 eV, a small sphere of it in water absorbs with its most prominent peak at 1.80 eV, where its cross-section for each volume is 4.4 μm² per μm³ and ε is 8.0 + 6.7i for the polarisation that absorbs most. By 5 eV that cross-section has risen further, to 64. The sphere's plasmon needs ε₁ near −3.5 and a small ε₂.", "From 3.30 eV to 3.95 eV, ε₁ is negative for one polarisation and positive for another, and that is the widest of several such stretches. But to count as hyperbolic it has to be larger in size than ε₂ in both, and no such range is 0.05 eV wide. Within that stretch it comes nearest at 3.48 eV, where ε is 8.8 + 17i along a, −3.0 + 15i along b and −0.70 + 16i along c.", "The remaining notes are on the crystal's structure and ground state.", "The ground state's bands, in r²SCAN, touch or overlap only slightly, and that functional can close a real gap."]}, "run_times": {"this_property": ["r²SCAN single point with independent-particle optics (7 atoms, 392 k-points, 59 empty bands): 26 min on 4 vCPUs (AMD EPYC)."]}}